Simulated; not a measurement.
{"formula": "Mg3Rh4Sb", "space_group": "R-3m", "property": "Bader charges", "method": {"name": "r²SCAN, with Bader's analysis of the density", "program": "our DFT code", "known_error": "In our tests on over 100 crystals, our DFT code's and VASP's mean charges of an element differed by 0.01 e in the median, and by about 0.3 e at most, in perchlorates, where our DFT code's match a calculation with all the electrons."}, "notes": ["Sites are numbered by element in the order of the structure's list, and are given only where an element's atoms differ by 0.05 e or more.", "A Bader charge is not an oxidation state: in a salt it's usually smaller, and in an alloy it also counts how the atoms share the space.", "Our own script averages the atoms' charges, and gives any maximum of the density on a bond between two like atoms of a non-metal or metalloid to those atoms.", "Electrons between the atoms, as in an electride, count as an atom's unless the density has a maximum there.", "The values leave out spin–orbit coupling."], "caution": "The crystal's structure or ground state is in some doubt; see the notes after the results.", "values": {"mean_charges_e": {"Mg": 1.6, "Rh": -1.3, "Sb": 0.42}, "charges_of_unlike_sites_e": {"Rh1": -1.05, "Rh2": -1.56}, "mean_basin_volumes_Å3": {"Mg": 5.2, "Rh": 22.1, "Sb": 17.1}}, "structure": {"cell": {"a": 4.41, "c": 21.556}, "sites": [["Mg", "3a", 0, 0, 0], ["Mg", "6c", 0, 0, 0.2549], ["Rh", "6c", 0, 0, 0.1278], ["Rh", "6c", 0, 0, 0.378], ["Sb", "3b", 0, 0, 0.5]], "relaxed_in": "r²SCAN", "starting_structure": "a calculated one from the Alexandria database"}, "ground_state": {"method": "r²SCAN", "program": "our DFT code", "energy_above_hull_meV_per_atom": 14, "magnetic_order": "none"}, "notes_on_the_results": {"notes": ["The remaining notes are on the crystal's structure and ground state.", "The crystal lies 14 meV per atom above another structure of this formula, one from our own calculations in space group Im-3m."]}, "run_times": {"this_property": ["Our DFT code, r²SCAN single point with Bader charges (8 atoms, 864 k-points): 34 s on 4 vCPUs (AMD EPYC)."]}}